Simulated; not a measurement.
{"property": "core-level binding energies and their shifts (XPS)", "surface": "amorphous HfO₂ with 6.7 OH per nm²", "species": "Zr(NMe2)4 (tetrakis(dimethylamido)zirconium), adsorbed whole. Its Zr is bonded to 1 O of the surface; 1 of its N is bonded to 1 Hf of the surface. It accepts 1 hydrogen bond. Within the slab 1 Hf–O bond opened and 2 Hf–O bonds formed.", "structure_from": "r²SCAN+rVV10 in our DFT code relaxed it, after a search with a learned potential. It's the lowest structure found in which the adsorbate stays whole, but the search also met a lower product of a reaction. In that functional it lies at -2.20 eV from the clean slab and the free adsorbate.", "series": ["Core levels after adsorption of compounds of Zr on amorphous HfO₂ with 6.7 OH per nm², changing the ligands", "Core levels after adsorption of the compounds M(NMe2)4 on amorphous HfO₂ with 6.7 OH per nm², changing the central atom M", "Core levels after adsorption of Zr(NMe2)4 on hydroxylated amorphous oxides, changing the oxide", "Core levels after adsorption of Zr(NMe2)4 on hydroxylated HfO₂, changing its form and face"], "slab": "The slab was cut from a glass that the learned potential PET-MAD-S 1.6 quenched from the melt, and that r²SCAN+rVV10 relaxed to zero stress. Its lower part is held, and carries three split water molecules. That potential placed the water, and annealed the slab, and r²SCAN+rVV10 then chose among several forms. Here its cell has 63 O, 28 Hf, 38 H, Zr, 8 C and 4 N in all, on 1.19 nm², which makes 0.84 of the added species per nm². This is one patch of 1.2 nm² of one glass, whose sites differ from each other and from other patches'.", "definition": "A binding energy is the energy that takes one electron out of that atom's core shell, with the other electrons relaxed and the nuclei held, as in the main line of an X-ray photoelectron spectrum (XPS). It counts from the clean face's vacuum level, with the substrate's own lines held where they are on the clean face, as spectra are aligned in practice. A measured spectrum counts from the sample's Fermi level, and so lies several eV lower, so it's the distances between the lines here, the substrate's included, that compare with one. A shift is this line less the other, so that a positive one is a higher binding energy. Its initial-state part is the change in the depth of the shell's Kohn–Sham level without a hole, and its final-state part is the rest, which is negative where the hole is better screened. Satellites, multiplets and vibrations are left out.", "method": "Plane-wave PAW DFT in VASP 6.6.1, in r²SCAN, HSE06 and PBEsol, all on that one structure, with a cutoff of 450 eV, real-space projectors, Gaussian smearing of 0.05 eV, the Γ point, and the Coulomb kernel cut off across the vacuum. The PAW files are O, Hf_sv_GW, H, Zr_sv, C and N_GW. Each energy is the difference of two self-consistent total energies, with and without the hole (ΔSCF). The hole is spherical and has no spin, and the rest of the core is frozen. The runs have no spin. The electron leaves the slab. Our own classical correction turns the thin slab, with a hole in every cell, into a thick solid with one hole. It treats the hole as a charge in a layered dielectric (after Komsa and Pasquarello, Phys. Rev. Lett. 110, 095505, 2013), whose permittivity is the slab's own answer to a field in r²SCAN. With a hole the bands' fillings are held, with few or no empty bands, so VASP's warnings of too few bands and of their order are expected. The energy is minimised until a step gains under 3 meV, or for at most 16 steps (twice, if those still gain over 30), in PBEsol from the ground state's orbitals, and then in each other functional from the last one's. That aims at the state which grows out of the ground state, though where the hole pulls an empty level down, electrons can drift into it. Charges are Bader's, from critic2, and count the hole's own. They're only a rough guide to a shift, since a hole makes its atom's basin swell, and the border between two atoms of one element moves easily. So a species' gain of Bader electrons overstates what the hole draws from the slab, most of all where its atom is bonded to the surface. A bond here is a distance within about 0.4 Å of the sum of two covalent radii.", "scale": "The calculation gives only differences, so each functional is made to match one measured line of each element, which no shift depends on: Zr 3d5/2 at 178.8 eV from the Fermi level in zirconium (as given by the X-Ray Data Booklet), with HSE06 made to match r²SCAN on ZrCl4 gas instead; N 1s at 405.52 eV in NH3 gas (as given by Jana and Herbert, 2023); C 1s at 290.84 eV in CH4 gas (as given by Wang and Chong, 2025); Hf 4f7/2 at 14.2 eV from the Fermi level in hafnium (as given by the X-Ray Data Booklet), with HSE06 made to match r²SCAN on HfCl4 gas instead; O 1s at 539.9 eV in H2O gas (as given by Ozaki et al., 2016). ", "known_errors": "Our lab check was on OH, water and small molecules on oxides, half of them on TiO₂. r²SCAN missed 14 measured shifts between two lines of one element in one sample by 0.30 eV on average, or 11% of their mean size (HSE06 by 0.31 eV and PBEsol by 0.29 eV), and by 1.1 at most, and had the right sign in 14 of the 14 of 0.2 eV or more. It missed 4 distances between lines of unlike elements by 0.34 eV on average, or 0.16% (HSE06 by 0.26 eV and PBEsol by 0.53 eV), and by 0.5 at most. That met our own marks. It had no case like this one, with such a species on this sort of substrate, so these values' errors may be larger. A transition metal's own line in a compound is less sure: r²SCAN missed 6 measured shifts of Ti, Cr, Fe and Co between gases by 0.45 eV on average, or 18% (HSE06 by 0.30 eV). The scale of Zr and Hf is set in a metallic crystal, and carries over to other materials less well. On such scales r²SCAN's binding energies of gases were off from measurements by -0.1 to +0.1 eV for Sn, -1.2 to -0.3 eV for Ti, -1.1 to -0.3 eV for Cr, +0.3 to +0.4 eV for Fe and +0.2 to +0.9 eV for Co (at most 0.3%), and no other element was tested. A distance between such a line and another element's has that error too, and shifts between like compounds should be surer. On the molecules by which we chose the PAW files, r²SCAN's shifts differed on average from those of all-electron PySCF, whose whole core relaxes, by 0.05 eV for Zr (2%; 4 molecules; 0.05 eV in the final-state part alone), 0.04 eV for N (1%; 8 molecules; 0.02 eV in the final-state part alone), 0.05 eV for C (1%; 10 molecules; 0.03 eV in the final-state part alone), 0.04 eV for Hf (2%; 3 molecules; 0.25 eV in the final-state part alone) and 0.03 eV for O (2%; 8 molecules; 0.05 eV in the final-state part alone). In tests on a few insulators and semiconductors, a line moved by 0.03 eV on average and 0.16 at most with the holes twice as far apart, at the same coverage (21 holes, in PBEsol); by 0.03 eV on average and 0.10 at most with a thicker slab (9 holes, in PBEsol); by 0.01 eV on average and 0.08 at most with a finer k-mesh (15 holes, in PBEsol); by 0.03 eV on average and 0.13 at most with a cutoff of 600 eV and exact projectors (9 holes, in r²SCAN). Between our thin slabs of one compound, the distance of the substrate's own lines from each other varies by up to about 0.4 eV (0.7 in SrTiO₃). No shift of a surface species from a free molecule was checked against measurements, and such a one also has the error of the face's vacuum level. The lines are for this coverage, and include the field of the species in the other cells. In three PBEsol tests outside metals, a quarter of the coverage moved a line by 0.14 to 0.37 eV, or 14 to 27% of the species' change to the vacuum level. A line also depends on its structure: bonds 0.02 Å shorter moved one molecule's Hf 4f by 0.22 eV.", "not_calculated": "The lines of 1 further sort of atom in or beside the species.", "substrate": {"about": "Its own lines are of a hole on one atom near the clean slab's middle, which is only 6 Å under its outermost atoms, moved by their initial-state shifts to the mean of that element's atoms there.", "binding_energy_eV": {"Hf 4f7/2": {"r²SCAN": 20.53, "HSE06": 20.5, "PBEsol": 20.19}, "O 1s": {"r²SCAN": 534.35, "HSE06": 534.35, "PBEsol": 534.51}}, "standard_deviation_of_those_atoms'_levels_in_r²SCAN_eV": {"Hf": 0.2, "O": 0.3}, "electronic_permittivity_in_the_slab's_middle_in_r²SCAN": 4.4, "change_of_the_vacuum_level_from_the_clean_face's_in_r²SCAN_eV": -0.22}, "lines": [{"line": "Zr 3d5/2", "atom": "Zr1", "which_is": "Zr in Zr(NMe2)4, bonded to 4 N, and to O of the surface", "atoms_like_it_with_itself": 1, "bond_lengths_ang": {"N": [2.06, 2.09, 2.09, 2.29], "surface O": [2.16]}, "height_over_the_clean_face's_outermost_heavy_atom_ang": 1.8, "binding_energy_eV": {"r²SCAN": 185.18, "HSE06": 185.23, "PBEsol": 184.84}, "shifts": [{"from": "free Zr(NMe2)4's Zr bonded to 4 N", "eV": {"r²SCAN": -0.04, "HSE06": 0.01, "PBEsol": -0.09}, "initial-state_part_in_r²SCAN_eV": 0.75, "final-state_part_in_r²SCAN_eV": -0.79}], "in_r²SCAN": {"bader_charge_without_and_with_the_hole_e": [2.42, 2.34], "species'_gain_of_bader_electrons_with_the_hole": 0.19, "correction_for_the_hole's_images_already_included_eV": 3.28}}, {"line": "N 1s", "atom": "N2", "which_is": "N in Zr(NMe2)4, bonded to 2 C and Zr, and to Hf of the surface", "atoms_like_it_with_itself": 1, "bond_lengths_ang": {"C": [1.46, 1.47], "Zr": [2.29], "surface Hf": [2.32]}, "height_over_the_clean_face's_outermost_heavy_atom_ang": 0.8, "binding_energy_eV": {"r²SCAN": 402.81, "HSE06": 402.96, "PBEsol": 402.93}, "shifts": [{"from": "free Zr(NMe2)4's N bonded to 2 C and Zr", "eV": {"r²SCAN": -0.03, "HSE06": 0.08, "PBEsol": -0.08}, "initial-state_part_in_r²SCAN_eV": 0.8, "final-state_part_in_r²SCAN_eV": -0.83}], "in_r²SCAN": {"bader_charge_without_and_with_the_hole_e": [-1.28, -1.22], "species'_gain_of_bader_electrons_with_the_hole": 0.16, "correction_for_the_hole's_images_already_included_eV": 3.16}}, {"line": "C 1s", "atom": "C3", "which_is": "C in Zr(NMe2)4, bonded to 3 H and N", "atoms_like_it_with_itself": 8, "bond_lengths_ang": {"H": [1.09, 1.1, 1.1], "N": [1.45]}, "height_over_the_clean_face's_outermost_heavy_atom_ang": 4.1, "binding_energy_eV": {"r²SCAN": 290.34, "HSE06": 290.4, "PBEsol": 290.29}, "shifts": [{"from": "free Zr(NMe2)4's C bonded to 3 H and N (the mean of 8 such atoms, at 290.89 eV in r²SCAN, which lie from 290.81 to 290.98)", "eV": {"r²SCAN": -0.56, "HSE06": -0.52, "PBEsol": -0.57}, "initial-state_part_in_r²SCAN_eV": 0.19, "final-state_part_in_r²SCAN_eV": -0.75}], "in_r²SCAN": {"bader_charge_without_and_with_the_hole_e": [0.42, -0.73], "species'_gain_of_bader_electrons_with_the_hole": 0.12, "range_of_the_like_atoms'_initial-state_shifts_from_this_one_eV": [-0.14, 0.35], "correction_for_the_hole's_images_already_included_eV": 3.46}}, {"line": "N 1s", "atom": "N4", "which_is": "N in Zr(NMe2)4, bonded to 2 C and Zr", "atoms_like_it_with_itself": 2, "bond_lengths_ang": {"C": [1.45, 1.45], "Zr": [2.09]}, "height_over_the_clean_face's_outermost_heavy_atom_ang": 3.6, "binding_energy_eV": {"r²SCAN": 402.15, "HSE06": 402.22, "PBEsol": 402.31}, "shifts": [{"from": "free Zr(NMe2)4's N bonded to 2 C and Zr", "eV": {"r²SCAN": -0.7, "HSE06": -0.65, "PBEsol": -0.7}, "initial-state_part_in_r²SCAN_eV": 0.05, "final-state_part_in_r²SCAN_eV": -0.75}], "in_r²SCAN": {"bader_charge_without_and_with_the_hole_e": [-1.29, -1.22], "species'_gain_of_bader_electrons_with_the_hole": 0.14, "range_of_the_like_atoms'_initial-state_shifts_from_this_one_eV": [0.0, 0.1], "correction_for_the_hole's_images_already_included_eV": 3.4}}, {"line": "N 1s", "atom": "N5", "which_is": "N in Zr(NMe2)4, bonded to 2 C and Zr", "atoms_like_it_with_itself": 1, "bond_lengths_ang": {"C": [1.45, 1.46], "Zr": [2.09]}, "hydrogen_bonds": ["accepted from O, 1.90 Å from the H"], "height_over_the_clean_face's_outermost_heavy_atom_ang": 1.2, "binding_energy_eV": {"r²SCAN": 402.6, "HSE06": 402.69, "PBEsol": 402.74}, "shifts": [{"from": "free Zr(NMe2)4's N bonded to 2 C and Zr", "eV": {"r²SCAN": -0.25, "HSE06": -0.19, "PBEsol": -0.27}, "initial-state_part_in_r²SCAN_eV": 0.61, "final-state_part_in_r²SCAN_eV": -0.86}], "in_r²SCAN": {"bader_charge_without_and_with_the_hole_e": [-1.31, -1.21], "species'_gain_of_bader_electrons_with_the_hole": 0.13, "correction_for_the_hole's_images_already_included_eV": 3.2}}, {"line": "Hf 4f7/2", "atom": "Hf6", "which_is": "surface Hf bonded to 6 O, and to N of the species", "atoms_like_it_with_itself": 1, "bond_lengths_ang": {"O": [2.05, 2.08, 2.12, 2.17, 2.18, 2.29], "species N": [2.32]}, "height_over_the_clean_face's_outermost_heavy_atom_ang": -1.4, "binding_energy_eV": {"r²SCAN": 21.08, "HSE06": 21.13, "PBEsol": 20.66}, "shifts": [{"from": "the substrate's own line", "eV": {"r²SCAN": 0.55, "HSE06": 0.63, "PBEsol": 0.47}, "initial-state_part_in_r²SCAN_eV": 0.43, "final-state_part_in_r²SCAN_eV": 0.12}], "in_r²SCAN": {"bader_charge_without_and_with_the_hole_e": [2.65, 2.78], "correction_for_the_hole's_images_already_included_eV": 2.96}}, {"line": "O 1s", "atom": "O7", "which_is": "surface O bonded to H and Hf, and to Zr of the species", "atoms_like_it_with_itself": 1, "bond_lengths_ang": {"H": [1.0], "Hf": [2.08], "species Zr": [2.16]}, "hydrogen_bonds": ["donated to O, 1.59 Å from the H"], "height_over_the_clean_face's_outermost_heavy_atom_ang": 0.0, "binding_energy_eV": {"r²SCAN": 535.36, "HSE06": 535.4, "PBEsol": 535.38}, "shifts": [{"from": "the substrate's own line", "eV": {"r²SCAN": 1.02, "HSE06": 1.05, "PBEsol": 0.87}, "initial-state_part_in_r²SCAN_eV": 0.31, "final-state_part_in_r²SCAN_eV": 0.71}], "in_r²SCAN": {"bader_charge_without_and_with_the_hole_e": [-1.35, -0.82], "correction_for_the_hole's_images_already_included_eV": 3.08}}, {"line": "O 1s", "atom": "O8", "which_is": "surface O bonded to 3 Hf", "atoms_like_it_with_itself": 1, "bond_lengths_ang": {"Hf": [1.99, 2.08, 2.17]}, "height_over_the_clean_face's_outermost_heavy_atom_ang": -3.9, "binding_energy_eV": {"r²SCAN": 534.25, "HSE06": 534.27, "PBEsol": 534.4}, "shifts": [{"from": "the substrate's own line", "eV": {"r²SCAN": -0.09, "HSE06": -0.08, "PBEsol": -0.12}, "initial-state_part_in_r²SCAN_eV": -0.14, "final-state_part_in_r²SCAN_eV": 0.05}], "in_r²SCAN": {"bader_charge_without_and_with_the_hole_e": [-1.27, -0.78], "correction_for_the_hole's_images_already_included_eV": 2.73}}, {"line": "Hf 4f7/2", "atom": "Hf9", "which_is": "surface Hf bonded to 7 O", "atoms_like_it_with_itself": 1, "bond_lengths_ang": {"O": "1.99 to 2.51"}, "height_over_the_clean_face's_outermost_heavy_atom_ang": -2.6, "binding_energy_eV": {"r²SCAN": 21.09, "HSE06": 21.13, "PBEsol": 20.69}, "shifts": [{"from": "the substrate's own line", "eV": {"r²SCAN": 0.57, "HSE06": 0.64, "PBEsol": 0.5}, "initial-state_part_in_r²SCAN_eV": 0.44, "final-state_part_in_r²SCAN_eV": 0.13}], "in_r²SCAN": {"bader_charge_without_and_with_the_hole_e": [2.65, 2.8], "correction_for_the_hole's_images_already_included_eV": 2.77}}], "agreement_of_the_functionals": {"shifts_whose_sign_they_agree_on": 6, "shifts_whose_sign_they_disagree_on": 0, "other_shifts_within_0.1_eV_of_zero_in_one_or_more": 3, "their_mean_span": "0.11 eV, or 25% of the shifts' mean size"}, "clean_face's_top_atoms'_binding_energies_in_r²SCAN_eV": ["O bonded to H and 2 Hf, 2.6 Å deep: 535.39", "O bonded to H and 2 Hf, 1.3 Å deep: 536.52", "Hf bonded to 6 O, 3.3 Å deep: 20.79", "O bonded to H and Hf, 1.5 Å deep: 535.20", "Hf bonded to 7 O, 3.3 Å deep: 20.74", "O bonded to 3 Hf, 3.4 Å deep: 534.43", "O bonded to 4 Hf, 3.5 Å deep: 533.94", "O bonded to 4 Hf, 3.2 Å deep: 534.44"], "structure": {"about": "In Å, with z along the outward normal. The atoms with lines are numbered, and the rest of the species and the slab's nearest atoms follow.", "cell_ang": [[11.045, 0.0, 0.0], [-0.301, 10.819, 0.0], [0.0, 0.0, 29.0]], "atoms": ["Zr1 0.00 0.00 0.00", "N2 -0.94 -1.83 -1.01", "C3 -2.17 -0.21 2.28", "N4 -0.82 -0.50 1.86", "N5 -0.93 1.77 -0.61", "Hf6 -0.07 -1.53 -3.15", "O7 1.12 -0.54 -1.77", "O8 -0.41 -3.74 -5.65", "Hf9 0.48 -4.91 -4.32", "C -0.08 2.96 -0.66", "C -2.34 2.12 -0.62", "H -0.25 3.53 -1.58", "H -0.28 3.62 0.19", "H 0.97 2.67 -0.62", "H -2.60 2.75 0.24", "H -2.96 1.22 -0.58", "H -2.61 2.65 -1.54", "C 1.91 1.34 1.84", "N 1.88 0.39 0.74", "C 3.20 -0.12 0.45", "H 2.55 2.21 1.61", "H 0.90 1.72 2.06", "H 2.30 0.89 2.77", "H 3.15 -0.83 -0.38", "H 3.64 -0.63 1.32", "H 3.90 0.68 0.17", "C -0.11 -1.23 2.89", "H -2.71 0.35 1.52", "H -2.18 0.40 3.20", "H -2.75 -1.12 2.50", "H 0.92 -1.43 2.59", "H -0.08 -0.67 3.84", "H -0.59 -2.20 3.12", "C -2.39 -1.88 -0.86", "C -0.33 -2.95 -0.29", "H -2.86 -1.09 -1.45", "H -2.82 -2.84 -1.21", "H -2.69 -1.79 0.19", "H 0.76 -2.86 -0.28", "H -0.69 -2.99 0.75", "H -0.55 -3.92 -0.76", "H 1.87 0.03 -2.12", "H -1.75 -3.70 -2.48", "H -1.15 0.93 -2.30", "O 2.23 -4.57 -5.25", "O 0.23 -6.41 -5.69", "O -1.02 -1.33 -4.95", "Hf -2.35 -3.16 -5.19", "O 1.53 -0.88 -4.37", "Hf -0.20 -2.54 -7.45", "O 1.17 -3.31 -3.03", "O -1.30 0.26 -3.01", "O -0.89 -6.47 -3.55", "O -1.30 -3.46 -3.30", "H -1.60 -6.27 -2.94", "O 2.20 -6.35 -3.52", "H 1.97 -7.19 -3.10", "H 1.36 -1.33 -5.25", "O 2.93 0.86 -2.97", "O 0.04 -4.41 -8.19", "O -2.18 -2.39 -7.11", "H 2.10 -3.12 -3.13", "O 1.55 -2.12 -6.65", "H 3.64 1.30 -2.51", "O -2.72 -5.27 -5.16"]}, "run_times": ["the ground state of a slab in VASP, in PBEsol and then r²SCAN and then HSE06, with its answer to a field (142 atoms): 3,217 s on 16 vCPUs (AMD EPYC).", "a core hole of a slab in VASP, in PBEsol and then r²SCAN and then HSE06, 9 runs (142 atoms): 1,207 to 2,705 s each on 16 vCPUs (AMD EPYC, Intel Xeon)."]}